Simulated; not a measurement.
{"formula": "Mg3ZnS4", "space_group": "P-43m", "property": "vacancy", "of": {"defect": "S vacancy", "charge": 0}, "method": {"name": "r²SCAN supercell, relaxed in a fixed cell", "program": "dft", "known_error": "In 25 pure metals the vacancy's energy was 0.3 eV from the measured one on average and up to 1.1 eV off, and five vacancies other than O's in compounds with a gap were 0.2 to 1.1 eV too low; no alloy or metallic compound was checked, and of magnetic compounds only two oxides, whose O vacancies were 0.3 and 0.9 eV too high."}, "notes": ["It is in a supercell of 64 atoms that repeats every 11.2 Å.", "In the compound the chemical potential of S is at most its element's, and wherever it is lower, the vacancy costs less by as much.", "Only the neutral defect was calculated, though in a crystal with a gap a charged one may cost less.", "The remaining notes are on the crystal's structure and ground state.", "The gap in r²SCAN is typically 20 to 30% too narrow, by our tests."], "structure": {"cell": {"a": 5.594}, "sites": [["Mg", "3c", 0, 0.5, 0.5], ["Zn", "1a", 0, 0, 0], ["S", "4e", 0.2437, 0.2437, 0.2437]], "relaxed_in": "r²SCAN", "starting_structure": "a calculated one from the Alexandria database"}, "values": {"formation_energy_with_its_atom_put_in_its_element_eV": 4.53, "the_same_with_no_atom_moved_eV": 4.88, "element_as": "orthorhombic S₈ (space group Fddd)", "change_of_net_moment_muB": 0.0}, "ground_state": {"method": "r²SCAN", "program": "dft", "energy_above_hull_meV_per_atom": 35, "magnetic_order": "none"}, "notes_on_the_results": {"notes": ["Relaxing moves the nearest atoms: 1 Zn by 0.51 Å inwards; 3 Mg by 0.17 Å inwards. The distances that shorten by 0.4 Å or more, to under 3.6 Å, are 3 Mg–Zn from 3.96 to 3.38 Å.", "The crystal's gap in r²SCAN is 3.58 eV, and the vacancy leaves 2.0 electrons in it, about 0.9 eV above the valence band.", "A learned potential (PET-OMat) gave DFT its first guess, and found no other low minimum by pushing the atoms around this vacancy. From the undistorted crystal, DFT reached the same energy."]}, "run_times": {"this_property": ["The learned potential PET-OMat, relaxations of a supercell with a vacancy (63 atoms, 1 defect position): 34 s on 16 vCPUs (AMD EPYC).", "r²SCAN relaxation in a fixed cell, 3 runs (4 k-points): from 11 s (64 atoms, 4 steps) to 15 s (63 atoms, 6 steps) on 16 vCPUs (AMD EPYC), summing to 39 s.", "r²SCAN single point, 5 runs (63 atoms): from 14 s (4 k-points, spin-polarised) to 21 s (3×3×3 k-mesh) on 16 vCPUs (AMD EPYC), summing to 84 s.", "r²SCAN single point, 3 runs: from 6 s (8 atoms, 32 k-points) to 27 s (63 atoms, 4 k-points) on 4 vCPUs (AMD EPYC), summing to 40 s.", "Together these used 45 vCPU-minutes.", "Its runs, timed or not, include those on the perfect crystal, but not any shared ones behind its element's energy."]}}